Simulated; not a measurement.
{"formula": "Ti3NiSi3", "space_group": "C2/m", "property": "relaxed structure and formation energy", "method": {"name": "r²SCAN", "program": "dft", "known_error": "On alloys and other crystals with few anions or none in our tests, it missed measured formation enthalpies by 0.05 eV per atom and volumes by 1.5% on average. Its competing phases and elements may have used any of our builds. Put on one zero, their energies agreed within 0.13 meV per atom in nine of ten, but about one magnetic run in fifty ended in another state."}, "notes": ["A learned potential took the relaxation's first steps, and DFT finished it. No distortion of lower symmetry was looked for, except any that an order of spins or orbitals brings, so the crystal may be unstable against one.", "The hull is built from a list of measured and predicted phases of these elements, in the same method. Most of those were relaxed by a learned potential and then loosely by DFT, which in a few left the potential's cell as it was.", "In our tests the cohesive energies of 22 transition metals missed by 0.4 eV per atom on average, and a compound carries its elements' errors in proportion.", "The states at the Fermi level are averaged over about 0.1 eV.", "A label such as Ti1 counts that element's sites, in the structure's order.", "The formation energy is relative to ω-Ti (lower in r²SCAN than its usual form), ferromagnetic fcc Ni and diamond Si.", "Our list of phases has no other structure of this formula, so none was compared."], "structure": {"cell": {"a": 9.362, "b": 3.668, "c": 12.231, "beta": 109.61}, "sites": [["Ti", "4i", 0.0172, 0, 0.3772], ["Ti", "4i", 0.1039, 0, 0.9198], ["Ti", "4i", 0.2437, 0, 0.2263], ["Ni", "4i", 0.2656, 0, 0.6039], ["Si", "4i", 0.3665, 0, 0.4547], ["Si", "4i", 0.3805, 0, 0.9245], ["Si", "4i", 0.4736, 0, 0.7661]], "relaxed_in": "r²SCAN", "before_relaxation": {"source": "a calculated one from the Alexandria database", "space_group": "C2/m", "cell": {"a": 9.427, "b": 3.689, "c": 12.272, "beta": 109.65}, "sites": [["Ti", "4i", 0.0161, 0, 0.3764], ["Ti", "4i", 0.1047, 0, 0.9204], ["Ti", "4i", 0.243, 0, 0.2259], ["Ni", "4i", 0.2662, 0, 0.6036], ["Si", "4i", 0.3676, 0, 0.4542], ["Si", "4i", 0.3802, 0, 0.9245], ["Si", "4i", 0.4751, 0, 0.7668]]}}, "values": {"formation_energy_eV_per_atom": -0.798, "energy_above_hull_meV_per_atom": 28, "cohesive_energy_eV_per_atom": 5.47, "band_gap_eV": 0.0, "states_at_fermi_level_per_eV_per_atom": 0.58, "unenhanced_sommerfeld_coefficient_mJ_per_K2_per_mol_of_atoms": 1.36, "density_g_per_cm3": 4.81, "volume_Å3_per_atom": 14.13, "magnetic_order": "none", "dimensions_of_bonding": 3, "is_polar": false, "nearest_neighbours_Å": {"Ni–Si": 2.19, "Si–Si": 2.37, "Ti–Si": 2.56}, "neighbours": {"Ti1": "6 Si (2 at 2.56, 2 at 2.67 and 2 at 2.70 Å), 4 Ni (2 at 2.69, 1 at 2.73 and 1 at 2.96 Å) and 5 Ti at 3.13 to 3.42 Å [1 more Si at 3.08 Å]", "Ti2": "7 Si at 2.57 to 2.80 Å and 7 Ti at 3.14 to 3.42 Å", "Ti3": "6 Si at 2.58 to 2.76 Å, 2 Ni at 2.79 Å and 6 Ti at 3.14 to 3.25 Å", "Ni": "4 Si (2 at 2.19, 1 at 2.27 and 1 at 2.32 Å) and 6 Ti at 2.69 to 2.96 Å", "Si1": "3 Ni (2 at 2.19 and 1 at 2.32 Å), 1 Si at 2.37 Å and 5 Ti (1 at 2.64, 2 at 2.67 and 2 at 2.70 Å)", "Si2": "2 Si at 2.38 Å and 7 Ti at 2.57 to 2.80 Å", "Si3": "1 Ni at 2.27 Å, 1 Si at 2.38 Å and 7 Ti (2 at 2.56, 3 at 2.62 and 2 at 2.76 Å)"}, "shortest_distances_of_other_pairs_Å": {"Ni–Ni": 3.07}, "lowest_mixture_of_other_formulas": [{"formula": "TiSi", "space_group": "Pnma", "share_of_atoms": 0.571, "formation_energy_eV_per_atom": -0.796, "structure_is_from": "the Materials Project"}, {"formula": "TiNiSi", "space_group": "Pnma", "share_of_atoms": 0.429, "formation_energy_eV_per_atom": -0.867, "structure_is_from": "the Materials Project"}], "energy_above_that_mixture_meV_per_atom": 28}, "notes_on_the_results": {"notes": ["The relaxed crystal is itself among the listed phases, one from Alexandria.", "No lower state came from starting with parallel or opposed spins."]}, "run_times": {"relaxation_and_ground_state": ["The learned potential PET-OMat, first guess at the structure, which DFT may not use (14 atoms): 10 s on 4 vCPUs (Intel Xeon).", "r²SCAN single point, 8 runs: from 11 s (14 atoms, 54 k-points, spin-polarised) to 54 s (28 atoms, 100 k-points, spin-polarised, light settings) on 4 vCPUs, summing to 3.1 min.", "r²SCAN single point, 4 runs (14 atoms): from 12 s to 18 s (both of those: 200 k-points, spin-polarised, light settings) on 16 vCPUs (AMD EPYC), summing to 62 s.", "r²SCAN single point (28 atoms, 100 k-points, spin-polarised, light settings): 4 s on one H100 GPU.", "r²SCAN relaxation (14 atoms, 225 k-points, 6 steps): 29 s on 4 vCPUs (Intel Xeon 6975P-C).", "r²SCAN single point with band energies (14 atoms, 288 k-points, bands at 318 k-points): 28 s on 16 vCPUs (AMD EPYC).", "Together these used 39 vCPU-minutes and 4 s of an H100."]}}